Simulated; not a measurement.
{"subject": "a clean grain boundary", "material": "Rh (fcc)", "boundary": "Σ43 (761)[-111] symmetric tilt boundary", "method": "Plane-wave PAW DFT in our DFT code, at 0 K, without vibrations or spin–orbit coupling. The cell is a periodic bicrystal of 116 atoms, with two equivalent boundaries about 12 Å apart. r²SCAN relaxed its atoms (to 0.01 eV/Å, from a shaken start in place of the program's test for saddles) and its third vector, with the other two held at r²SCAN's bulk lattice. The boundary's energy is the bicrystal's excess over the perfect crystal, on the same k-points in the plane. The work of separation is the energy to part one boundary into two faces in the same repeat, so it has no plastic work and no larger reconstruction. The faces are as the cut leaves them, and may keep part of the boundary. r²SCAN relaxed the faces on a coarser mesh, and their energy is on the bicrystal's. The values in PBEsol and RPBE are single points on r²SCAN's structures, scaled evenly to each method's own bulk volume. The bicrystal's mesh has 50 k-points, a Gaussian smearing of 0.15 eV is extrapolated to none, and the smooth cutoff's middle is 450 eV in r²SCAN, 450 eV in PBEsol and 450 eV in RPBE. The search for lower electronic states was on for these energies.", "search": "Potentials only proposed the structures. 2,290 trials, many with annealing, varied the grains' slide and the boundary's number of atoms, in repeats of up to 2 coincidence cells. Most ran on the learned potential NEP89, and the learned potential PET-MAD ranked the best. The first two searches, which were independent, ended on the same energy. r²SCAN relaxed 6 candidates, and this is the lowest that ended soundly, or the simplest within 0.003 J/m² plus 0.7% of it. The cut is the weakest that the potential found among 111 flat and wavy ones, with the two weakest compared in r²SCAN.", "lab_check": "This sort missed its lab check, of clean boundaries in metals. The median of three of our higher-energy boundaries stood for a polycrystal. The energies were measured hot, and ours are at 0 K. Works of separation are unchecked.", "our_tests": "These are of samples from all our crystals. Of 62 boundaries searched again, about three times as long and from other seeds, 4 fell by 3 to 5% in energy and no other by over 1%. In 30, grains 1.7 times as thick changed the energy by 1.3% on average (at most 6.5%), and the excess volume by 0.03 Å (10% of its mean). Relaxing 13 again, with no symmetry and the program's own tolerances and test for saddles, left 12 within 0.5%, while one grain of the other transformed. On six, VASP's r²SCAN was within 3% of our DFT code's in the work of separation, and in the energy within 4%, or 0.003 J/m² for a twin of 0.02.", "doubts": ["Some of these results are doubtful; see the notes after them."], "geometry": {"relation": "The upper grain is the lower one turned by 180° about the boundary's normal.", "disorientation_deg": 15.2, "lower_grain's_directions": {"x": "[-111]", "y": "[5 -8 13]"}, "r²SCAN_lattice_constants_A": [3.801, 3.801, 3.801], "in_series": ["symmetric tilt about [-111], at 15.2° (the tilt angle, which is 0° on (110))"]}, "boundary_energy_J_m2": {"r²SCAN": 1.335, "PBEsol": 1.468, "RPBE": 1.2}, "work_of_separation_J_m2": {"r²SCAN": 4.05, "PBEsol": 4.42, "RPBE": 3.19}, "agreement": "The methods agree on the sign of the boundary's energy, and span 20% of r²SCAN's value. The methods agree on the sign of the work of separation, and span 30% of r²SCAN's value.", "r²SCAN_form": {"about": "A bond joins atoms within 3.24 Å. An atom is disturbed if its nearest shells, of twelve or more atoms, lie, as a root mean square, over a tenth of the shortest bond from their places in either grain. A hole's radius is the distance from its middle to the nearest nucleus. Counts are for one boundary.", "excess_volume_A3_per_A2": 0.24, "repeat_in_coincidence_cells": 1, "repeat's_area_A2": 67.0, "the_boundary's_plane_is": "a mirror", "disturbed_atoms_per_nm2": 28.4, "net_bonds_missing_per_nm2": 14.9, "bonds_cut_in_separation_per_nm2": 53.7, "shortest_distances_A": {"bicrystal": {"Rh–Rh": 2.45}, "bulk": {"Rh–Rh": 2.69}}, "roomiest_hole's_radius_A": {"bicrystal": 2.06, "bulk": 1.9}}, "r²SCAN_sites": {"about": "The 12 most disturbed of the boundary's unlike sites, and then the bulk's.", "columns": ["element", "height_over_the_boundary_A", "in_each_repeat", "bonds", "shortest_bond_A", "mean_bond_A", "voronoi_volume_A3", "bader_charge_e"], "rows": [["Rh", 0.0, 1, 9, 2.45, 2.61, 14.4, -0.02], ["Rh", 0.0, 1, 9, 2.64, 2.72, 16.5, 0.02], ["Rh", 0.0, 1, 11, 2.56, 2.63, 13.3, -0.02], ["Rh", 1.23, 2, 11, 2.47, 2.64, 13.6, -0.02], ["Rh", 0.0, 1, 11, 2.5, 2.79, 15.7, 0.01], ["Rh", 2.43, 2, 10, 2.45, 2.62, 13.9, -0.01], ["Rh", 1.76, 2, 11, 2.57, 2.74, 15.0, 0.0], ["Rh", 0.0, 1, 12, 2.61, 2.76, 14.8, 0.01], ["Rh", 2.55, 2, 11, 2.56, 2.66, 13.9, 0.0], ["Rh", 0.0, 1, 12, 2.69, 2.72, 14.2, 0.0], ["Rh", 0.0, 1, 12, 2.66, 2.68, 13.6, -0.02], ["Rh", 3.33, 2, 11, 2.61, 2.72, 14.9, 0.01], ["Rh", "bulk", null, 12, 2.69, 2.69, 13.7, 0.0]]}, "r²SCAN_other_forms": [{"repeat_in_coincidence_cells": 1, "boundary_energy_J_m2": 1.351, "excess_volume_A3_per_A2": 0.19}, {"repeat_in_coincidence_cells": 1, "boundary_energy_J_m2": 1.359, "excess_volume_A3_per_A2": 0.27}], "r²SCAN_structure": {"about": "The relaxed bicrystal, in Cartesian Å. One boundary lies at z = 12.13, and the other at about 0.", "cell": [[6.583, 0.0, 0.0], [2.194, 10.174, 0.0], [0.0, 0.0, 24.253]], "atoms": ["Rh 4.39 4.55 0.00", "Rh 6.57 7.72 0.00", "Rh 2.18 6.13 0.00", "Rh 2.02 1.42 0.00", "Rh 6.58 2.99 0.00", "Rh 6.17 0.38 0.00", "Rh 4.35 9.10 0.00", "Rh 4.40 2.16 1.23", "Rh 2.20 3.72 1.31", "Rh 6.59 5.28 1.34", "Rh 4.38 6.83 1.39", "Rh 2.19 8.39 1.52", "Rh 6.53 9.82 1.76", "Rh 2.25 1.28 2.43", "Rh 6.60 2.80 2.55", "Rh 4.40 4.37 2.65", "Rh 2.20 5.93 2.73", "Rh 6.58 7.43 2.85", "Rh 4.36 8.94 3.00", "Rh 6.57 0.31 3.33", "Rh 4.42 1.87 3.77", "Rh 2.21 3.42 3.94", "Rh 6.59 4.97 4.03", "Rh 4.38 6.51 4.14", "Rh 2.18 8.05 4.30", "Rh 6.56 9.55 4.51", "Rh 2.20 0.94 4.97", "Rh 6.59 2.46 5.15", "Rh 4.40 4.02 5.31", "Rh 2.19 5.57 5.43", "Rh 6.57 7.10 5.54", "Rh 4.37 8.63 5.73", "Rh 0.00 0.00 6.06", "Rh 4.41 1.54 6.39", "Rh 2.21 3.08 6.58", "Rh 6.59 4.61 6.70", "Rh 4.37 6.15 6.81", "Rh 2.18 7.72 6.97", "Rh 6.57 9.24 7.16", "Rh 2.22 0.63 7.62", "Rh 6.59 2.13 7.83", "Rh 4.40 3.67 7.99", "Rh 2.19 5.20 8.10", "Rh 6.57 6.75 8.19", "Rh 4.36 8.30 8.35", "Rh 2.21 9.86 8.79", "Rh 4.42 1.23 9.12", "Rh 2.20 2.74 9.28", "Rh 6.58 4.25 9.40", "Rh 4.38 5.81 9.47", "Rh 2.17 7.37 9.57", "Rh 6.53 8.90 9.69", "Rh 2.25 0.36 10.37", "Rh 6.59 1.79 10.61", "Rh 4.39 3.35 10.74", "Rh 2.19 4.89 10.79", "Rh 6.57 6.45 10.82", "Rh 4.37 8.01 10.89", "Rh 2.61 9.79 12.13", "Rh 4.43 1.08 12.13", "Rh 4.39 5.62 12.13", "Rh 2.20 2.45 12.13", "Rh 6.60 4.05 12.13", "Rh 6.76 8.75 12.13", "Rh 2.19 7.18 12.13", "Rh 4.37 8.01 13.36", "Rh 6.57 6.45 13.43", "Rh 2.19 4.89 13.47", "Rh 4.39 3.35 13.52", "Rh 6.59 1.79 13.65", "Rh 2.25 0.36 13.88", "Rh 6.53 8.90 14.56", "Rh 2.17 7.37 14.68", "Rh 4.38 5.81 14.78", "Rh 6.58 4.25 14.86", "Rh 2.20 2.74 14.98", "Rh 4.42 1.23 15.13", "Rh 2.21 9.86 15.46", "Rh 4.36 8.30 15.90", "Rh 6.57 6.75 16.06", "Rh 2.19 5.20 16.16", "Rh 4.40 3.67 16.26", "Rh 6.59 2.13 16.42", "Rh 2.22 0.63 16.63", "Rh 6.57 9.24 17.09", "Rh 2.18 7.72 17.28", "Rh 4.37 6.15 17.44", "Rh 6.59 4.61 17.55", "Rh 2.21 3.08 17.67", "Rh 4.41 1.54 17.86", "Rh 0.00 0.00 18.19", "Rh 4.37 8.63 18.52", "Rh 6.57 7.10 18.71", "Rh 2.19 5.57 18.83", "Rh 4.40 4.02 18.94", "Rh 6.59 2.46 19.10", "Rh 2.20 0.94 19.29", "Rh 6.56 9.55 19.75", "Rh 2.18 8.05 19.96", "Rh 4.38 6.51 20.12", "Rh 6.59 4.97 20.22", "Rh 2.21 3.42 20.32", "Rh 4.42 1.87 20.48", "Rh 6.57 0.31 20.92", "Rh 4.36 8.94 21.25", "Rh 6.58 7.43 21.40", "Rh 2.20 5.93 21.52", "Rh 4.40 4.37 21.60", "Rh 6.60 2.80 21.70", "Rh 2.25 1.28 21.82", "Rh 6.53 9.82 22.50", "Rh 2.19 8.39 22.73", "Rh 4.38 6.83 22.86", "Rh 6.59 5.28 22.91", "Rh 2.20 3.72 22.94", "Rh 4.40 2.16 23.02"]}, "notes_on_the_results": {"doubts": ["A lower candidate was set aside, since its grains had distorted to their middles or its relaxation hadn't ended.", "The grains are distorted even in their middles (an atom's neighbours lie up to 0.17 Å from their places), so the two boundaries interact. ", "Its other forms may differ from it only in their grains' thickness.", "In r²SCAN the cleaved cell is spin-polarised."]}, "run_times": ["search for the boundary's low forms, on the learned potential NEP89 (in LAMMPS) and the learned potential PET-MAD, 2 runs: 1,198 to 1,426 s each on 16 vCPUs (AMD EPYC).", "r²SCAN relaxation of the bulk, in our DFT code (1 atoms): 15 s on 16 vCPUs (AMD EPYC).", "r²SCAN relaxation of one form of the boundary, with single points of it and of the perfect crystal, in our DFT code, 5 runs (112 to 118 atoms): 483 to 800 s each on 16 vCPUs (AMD EPYC).", "r²SCAN relaxation of one form of the boundary, with single points of it and of the perfect crystal, in our DFT code (226 atoms): 826 s on 32 vCPUs (AMD EPYC).", "r²SCAN single points of the bicrystal and the perfect crystal, in our DFT code, 3 runs (114 to 118 atoms): 1,023 to 1,490 s each on 32 vCPUs (AMD EPYC, Intel Xeon).", "search for the weakest cut, on the learned potential PET-MAD (116 atoms): 90 s on 16 vCPUs (Intel Xeon).", "r²SCAN relaxation and single point of the cleaved cell, in our DFT code, 2 runs (116 atoms): 5,055 to 7,401 s each on 32 vCPUs (AMD EPYC).", "PBEsol relaxation of the bulk, in our DFT code (1 atoms): 12 s on 16 vCPUs (AMD EPYC).", "PBEsol single points of the bicrystal and the perfect crystal, in our DFT code (116 atoms): 1,634 s on 16 vCPUs (Intel Xeon).", "PBEsol single point of the cleaved cell, in our DFT code (116 atoms): 1,175 s on 32 vCPUs (Intel Xeon).", "RPBE relaxation of the bulk, in our DFT code (1 atoms): 13 s on 16 vCPUs (AMD EPYC).", "RPBE single points of the bicrystal and the perfect crystal, in our DFT code (59 atoms): 1,237 s on 16 vCPUs (Intel Xeon).", "RPBE single point of the cleaved cell, in our DFT code (116 atoms): 788 s on 32 vCPUs (Intel Xeon)."]}